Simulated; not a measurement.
{"formula": "Mg3PN", "space_group": "R-3c", "property": "band gap", "method": {"name": "HSE06, without phonons or spin–orbit coupling, but for the values that name the coupling", "program": "dft", "known_error": "In our tests on 150 semiconductors to which it gave 1 to 4 eV, HSE06 missed the measured gap by 0.3 eV on average, and was up to about 1 eV too narrow in ionic ones."}, "values": {"band_gap_eV": 2.39, "gap_type": "direct", "valence_top_at": "Γ", "conduction_bottom_at": "Γ", "least_direct_gap_eV": 2.39, "band_gap_with_spin_orbit_eV": 2.39}, "structure": {"cell": {"a": 5.902, "c": 14.311}, "sites": [["Mg", "18e", 0.4481, 0, 0.25], ["P", "6a", 0, 0, 0.25], ["N", "6b", 0, 0, 0]], "relaxed_in": "r²SCAN", "starting_structure": "a calculated one from the Alexandria database"}, "ground_state": {"method": "r²SCAN", "program": "dft", "energy_above_hull_meV_per_atom": 0, "band_gap_eV": 2.09, "magnetic_order": "none"}, "notes_on_the_results": {"notes": ["Spin–orbit coupling doesn't change the gap in r²SCAN on this structure, and so is taken not to change HSE06's."]}, "run_times": {"this_property": ["HSE06 single point with band energies (10 atoms, 4×4×4 k-mesh, bands at 1 k-point): 15 s on 16 vCPUs (AMD EPYC).", "r²SCAN+SOC single point with band energies (10 atoms, 4×4×4 k-mesh, with a search for the band edges over many further k-points): 8 s on 16 vCPUs (AMD EPYC).", "Together these used 6.1 vCPU-minutes.", "Of these, the runs added for a study of the band edges with spin–orbit coupling (methods run: r²SCAN+SOC) used 2.1 vCPU-minutes.", "A calculation may also rest on runs that weren't added for it."]}}